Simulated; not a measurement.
{"film": "amorphous ZrO₂", "guest": "Rh", "method": "Plane-wave PAW DFT in our DFT code, at Γ, in fixed periodic cells with one added atom of the guest. Many starts were proposed by a learned potential, and r²SCAN found every structure here, with a cutoff of 330 eV, coarse grids and a held total spin. Energies are single points at those structures, with a free spin and the program's search for lower electronic states, in r²SCAN, r²SCAN+rVV10 and PBEsol at 570 eV, and in HSE06 and DD-PBE0 at 510 eV. (The cutoffs are smooth, and the program's warnings quote their upper ends, 10% higher.) Another method may prefer another site, spin or path than r²SCAN's. DD-PBE0 is PBE0 with 1/ε∞ of exact exchange, here 0.22. A full shell with a wide gap was tested for a magnetic state only in r²SCAN. There is no spin–orbit coupling, and no thermal or zero-point term. A cell's highest filled and lowest empty Kohn–Sham levels are given where they lie at the guest, shifted for its images, which can put them outside the gap.", "cells": "The film is modelled by 6 periodic cells, with no surface, which were chosen from 12 for a low energy and a wide gap. First the learned potential PET-MAD-S 1.6 quenched them from the melt at a median rate of about 70 K/ps, with springs to keep hot anions from pairing. r²SCAN, in an earlier build of our DFT code, then aged each by keeping whichever of over 100 local disturbances lowered it, and r²SCAN+rVV10 relaxed it to zero stress. This record uses 3 of them.", "check_against_measurements": "We found no measured energy of solution or charge level to check these against. Ten ions' bonds in silica, two silicate glasses and As₂Se₃ were a mean of 3.7% from those in X-ray absorption, and mostly too long, which missed our mark of 3%. The measured ions have compensating charges nearby, which these lack, and six are in a glass of another composition.", "known_errors": "Cells scatter by a median 0.14 eV, and in 10 trials another seed's first search moved the stablest energy by a mean of 0.15 eV (each about 6% of a typical one), and at worst by 0.65 eV. In cells four times as large, 9 energies at charge +1 moved by a mean of 0.02 eV (about 1%), 16 at +2 by 0.10 eV (2%), and 10 at higher charges by 0.25 eV (5%), and at worst by 0.53 eV. About a tenth of charged sites have a potential that is centred away from the guest, and can be further off. VASP's r²SCAN, at the same structures, differed from 21 energies of solution by a mean of 0.04 eV (1.5%). A search twice as hard found a site over 0.1 eV lower for 16 of 81 charges, and ended that much higher for 3. Real films have rarer and deeper sites, and other defects, than a few small cells do, and their density may differ.", "film_alone": {"atoms_in_a_cell": {"O": 72, "Zr": 36}, "density_g_per_cm3": 5.51, "r²SCAN_permittivity_at_Γ_as_a_median_of_three_cells": {"static": 21.48, "optical": 4.61}, "gap_at_Γ_eV": {"r²SCAN": 4.1, "r²SCAN+rVV10": 4.09, "PBEsol": 3.59, "HSE06": 5.17, "DD-PBE0": 5.66}}, "definitions": "An energy of solution is that of moving one atom from its own crystal (fcc Rh, relaxed in each semilocal method on a dense mesh), or from the vacuum, to the lowest site found in a cell. Any electrons go to or from the middle of that method's gap. A real contact sets another Fermi level, and each eV higher adds the charge × 1 eV, so a negative energy needn't mean that the metal dissolves. A charge is the whole cell's, and needn't be the guest's oxidation state. Its images are corrected by Kumagai and Oba's scheme. Charges from −1 to +3 were tried. A learned potential relaxed over 100 starts in a cell, in its voids and its bonds, and at each charge r²SCAN relaxed the lowest few and some others. In cell 1 r²SCAN also started from low sites found there for Ru, Au and Li. In cell 2 r²SCAN also started from low sites found there for Mo, Sn and Au. In cell 3 r²SCAN also started from low sites found there for Ni, Ti and Ru. The guest replaces no atom, so a slow reaction with the film could end lower. A charge has values only if r²SCAN leaves no loose electron, hole or spin in the film in at least half of the cells, though the film's own bonds may take up or give a pair of electrons. A level under 0 or over the gap lies in a band. Two of the film's atoms count as bonded up to 0.33 Å over their covalent radii's sum, unless both are Si, Ge, B or P and they share two or more N, O or C neighbours. A bond is listed as broken or made only if their distance also changes by over 0.5 Å, and a metal's contacts with metals, Si or Ge aren't listed.", "stablest_charge_at_mid-gap": {"r²SCAN": "+2", "r²SCAN+rVV10": "+2", "PBEsol": "+1", "HSE06": "+2", "DD-PBE0": "+2"}, "its_mean_energy_of_solution_eV": {"from_its_crystal": {"r²SCAN": 1.33, "r²SCAN+rVV10": 1.2, "PBEsol": 1.66}, "from_the_free_atom": {"r²SCAN": -4.08, "r²SCAN+rVV10": -4.59, "PBEsol": -5.01, "HSE06": -3.77, "DD-PBE0": -3.78}}, "references'_moments_μB": {"the_free_atom": 3.0}, "mean_charge_levels_over_the_valence_edge_eV": {"r²SCAN": {"+3/+2": 1.92, "+2/+1": 2.22, "+1/0": 2.84, "0/−1": 2.86}, "r²SCAN+rVV10": {"+3/+2": 1.91, "+2/+1": 2.21, "+1/−1": 2.85}, "PBEsol": {"+3/+1": 1.77, "+1/−1": 2.49}, "HSE06": {"+3/+2": 2.55, "+2/+1": 2.97, "+1/0": 3.61, "0/−1": 3.78}, "DD-PBE0": {"+3/+2": 2.79, "+2/+1": 3.16, "+1/0": 3.84, "0/−1": 3.96}}, "methods_agree_on": {"the_stablest_charge": false, "the_sign_from_its_crystal": true, "the_sign_from_the_free_atom": true}, "by_charge": {"−1": {"mean_from_its_crystal_eV": {"r²SCAN": 3.1, "r²SCAN+rVV10": 2.97, "PBEsol": 3.05}, "mean_from_the_free_atom_eV": {"r²SCAN": -2.31, "r²SCAN+rVV10": -2.81, "PBEsol": -3.62, "HSE06": -1.17, "DD-PBE0": -1.31}, "r²SCAN_lowest_sites": {"cell 1": {"from_its_crystal_eV": 3.44, "charge_correction_in_that_eV": 0.07, "film's_bonds_changed": "none", "neighbours_Å": "O 2.07, O 2.11, O 2.45, Zr 2.58", "guest's_Bader_charge_e": -0.26, "cell's_moment_μB": 0, "highest_filled_level": {"over_the_film's_valence_edge_eV": 2.01, "share_on_the_guest": 0.59}, "atoms_within_3.6_Å_of_the_guest_xyz": "O -1.37 0.88 -1.27; O 0.83 -1.45 1.29; O 1.82 -0.56 -1.54; Zr -0.12 -0.55 -2.52; Zr -2.65 0.34 0.33; O 1.10 1.64 1.88; Zr -0.73 2.78 -0.61; O -2.07 -2.00 0.81; O -1.81 2.18 1.09; Zr 2.04 -2.23 -0.32; Zr -0.84 -1.66 2.46; O -2.14 0.02 2.41; O 1.35 2.85 -0.78; O -0.30 -2.56 -2.08; Zr 2.11 -0.19 2.58; Zr -0.72 1.63 2.91; O 0.13 -0.20 3.47; O 3.24 -0.93 0.99"}, "cell 2": {"from_its_crystal_eV": 3.11, "charge_correction_in_that_eV": 0.08, "film's_bonds_changed": "none", "neighbours_Å": "O 2.06, O 2.08, Zr 2.51, Zr 3.00", "guest's_Bader_charge_e": -0.23, "cell's_moment_μB": 0, "highest_filled_level": {"over_the_film's_valence_edge_eV": 2.62, "share_on_the_guest": 0.68}, "atoms_within_3.6_Å_of_the_guest_xyz": "O 0.50 1.62 1.18; O -0.53 -1.77 -0.96; Zr -1.36 0.92 1.89; O -2.35 -0.89 1.21; Zr 0.93 2.60 -0.53; Zr -2.91 0.10 -0.72; O 1.62 -1.31 2.29; O 2.42 1.49 -1.37; O -1.89 0.12 -2.54; Zr -0.27 -1.31 -2.88; O 1.84 -1.13 -2.55; O -0.57 2.72 -1.86; Zr -1.70 -2.90 0.43; O -2.94 1.78 0.69"}, "cell 3": {"from_its_crystal_eV": 2.75, "charge_correction_in_that_eV": 0.06, "film's_bonds_changed": {"broken": {"Zr–O": 1}, "made": {"Zr–O": 2}}, "neighbours_Å": "O 2.06, O 2.08, O 2.58, Zr 2.62", "guest's_Bader_charge_e": -0.27, "cell's_moment_μB": 0, "highest_filled_level": {"over_the_film's_valence_edge_eV": 1.99, "share_on_the_guest": 0.71}, "atoms_within_3.6_Å_of_the_guest_xyz": "O 1.54 1.32 0.34; O -1.34 -1.56 -0.27; O -1.73 1.30 1.40; Zr 2.41 -0.65 0.80; Zr 0.24 -2.66 -1.01; Zr -0.08 2.51 1.39; Zr 1.53 2.05 -1.66; O -1.78 -0.06 -2.72; O 1.90 -2.67 0.31; O -0.11 3.19 -0.81; O 1.08 -1.71 -2.69; O 0.00 1.40 3.20; O -1.79 -1.27 2.83"}}}, "0": {"mean_from_its_crystal_eV": {"r²SCAN": 2.29, "r²SCAN+rVV10": 2.17, "PBEsol": 2.54}, "mean_from_the_free_atom_eV": {"r²SCAN": -3.12, "r²SCAN+rVV10": -3.61, "PBEsol": -4.13, "HSE06": -2.37, "DD-PBE0": -2.44}, "r²SCAN_lowest_sites": {"cell 1": {"from_its_crystal_eV": 2.61, "film's_bonds_changed": {"broken": {"Zr–O": 2}}, "neighbours_Å": "O 2.10, O 2.26, O 2.33, O 2.47, O 2.65, Zr 2.67", "guest's_Bader_charge_e": 0.22, "cell's_moment_μB": 1.0, "guest's_Hirshfeld_moment_μB": 0.86, "highest_filled_level": {"over_the_film's_valence_edge_eV": 2.37, "share_on_the_guest": 0.61}, "atoms_within_3.6_Å_of_the_guest_xyz": "O 0.30 1.93 0.77; O 0.06 -1.97 -1.10; O -2.12 0.46 0.86; O 1.72 0.23 -1.75; O -0.30 -2.20 1.44; Zr -0.16 -0.54 -2.61; Zr -0.24 2.49 -1.10; O 2.51 -1.31 0.72; O 0.41 -0.21 3.01; Zr -1.56 -0.43 2.63; O -2.69 -1.28 -1.06; O -0.58 1.44 -2.84; Zr 2.14 1.90 1.60; Zr -1.75 -2.84 0.05; Zr 1.49 -3.00 -0.01; O -2.19 2.73 -0.55"}, "cell 2": {"from_its_crystal_eV": 2.15, "film's_bonds_changed": "none", "neighbours_Å": "O 2.05, O 2.09, O 2.53", "guest's_Bader_charge_e": 0.21, "cell's_moment_μB": 1.0, "guest's_Hirshfeld_moment_μB": 0.86, "highest_filled_level": {"over_the_film's_valence_edge_eV": 2.14, "share_on_the_guest": 0.73}, "lowest_empty_level": {"over_the_film's_valence_edge_eV": 3.48, "share_on_the_guest": 0.67}, "atoms_within_3.6_Å_of_the_guest_xyz": "O -1.17 -0.69 -1.54; O 0.90 0.11 1.88; O -0.44 2.48 0.24; Zr 0.32 -1.88 1.95; Zr -2.31 -1.60 -0.01; O 2.83 0.26 -0.62; O -2.96 0.45 0.64; O -0.53 -3.05 0.41; Zr 2.84 0.39 1.45; O 1.13 0.10 -3.07; Zr -2.01 2.16 1.43; O -1.67 -1.38 2.51; O 1.38 -2.34 -1.93; O 2.10 -2.48 1.12; Zr -0.97 -0.08 -3.41"}, "cell 3": {"from_its_crystal_eV": 2.1, "film's_bonds_changed": "none", "neighbours_Å": "O 2.12, O 2.20, O 2.26, Zr 2.55, O 2.58", "guest's_Bader_charge_e": 0.22, "cell's_moment_μB": 1.0, "guest's_Hirshfeld_moment_μB": 0.86, "highest_filled_level": {"over_the_film's_valence_edge_eV": 1.84, "share_on_the_guest": 0.62}, "lowest_empty_level": {"over_the_film's_valence_edge_eV": 3.66, "share_on_the_guest": 0.57}, "atoms_within_3.6_Å_of_the_guest_xyz": "O -1.40 -0.42 -1.54; O 1.50 0.79 1.40; O 1.69 -1.47 -0.27; Zr 1.72 1.80 -0.60; O -1.23 -2.14 0.75; O 0.14 3.05 0.26; O -1.50 1.07 2.52; Zr 0.50 -3.09 0.20; O 0.11 2.22 -2.36; Zr -0.47 0.20 -3.21; Zr 0.18 2.24 2.47; Zr -2.77 -1.73 -0.72; O 2.80 0.59 -1.76; Zr 2.71 -0.95 1.89; O -2.59 2.34 0.36"}}}, "+1": {"mean_from_its_crystal_eV": {"r²SCAN": 1.5, "r²SCAN+rVV10": 1.37, "PBEsol": 1.66}, "mean_from_the_free_atom_eV": {"r²SCAN": -3.91, "r²SCAN+rVV10": -4.42, "PBEsol": -5.01, "HSE06": -3.39, "DD-PBE0": -3.45}, "r²SCAN_lowest_sites": {"cell 1": {"charge_correction_in_that_eV": 0.05, "film's_bonds_changed": "none", "neighbours_Å": "O 2.03, O 2.11, O 2.16, O 2.22, O 2.57", "guest's_Bader_charge_e": 0.58, "cell's_moment_μB": 0, "highest_filled_level": {"over_the_film's_valence_edge_eV": 1.68, "share_on_the_guest": 0.72}, "lowest_empty_level": {"over_the_film's_valence_edge_eV": 3.6, "share_on_the_guest": 0.54}, "atoms_within_3.6_Å_of_the_guest_xyz": "O 1.24 -1.48 0.61; O 1.62 1.08 0.83; O -0.98 1.59 -1.09; O -1.60 -1.46 -0.46; O -2.08 0.71 1.32; Zr 2.66 -0.32 -0.46; O -0.48 -0.28 -2.84; Zr 1.65 -0.36 2.45; O 2.09 1.47 -1.75; Zr -0.18 -3.13 -0.15; Zr -2.63 -1.27 1.46; Zr -2.26 2.54 0.28; Zr 0.55 3.00 -1.58; O 0.33 0.90 3.37; O 0.49 -2.82 -2.11; O 2.48 -1.02 -2.34"}, "cell 2": {"from_its_crystal_eV": 1.44, "charge_correction_in_that_eV": 0.06, "film's_bonds_changed": "none", "neighbours_Å": "O 2.02, O 2.03, O 2.14, O 2.14, Zr 2.68", "guest's_Bader_charge_e": 0.56, "cell's_moment_μB": 0, "highest_filled_level": {"over_the_film's_valence_edge_eV": 1.71, "share_on_the_guest": 0.73}, "atoms_within_3.6_Å_of_the_guest_xyz": "O -0.99 1.69 0.49; O -0.94 -0.69 1.66; O 0.50 0.72 -1.95; O 1.41 -1.55 -0.42; Zr 0.16 -1.40 -2.27; O 2.61 1.12 0.20; Zr -1.06 2.24 -1.88; O -1.80 -0.58 -2.49; O 0.66 3.03 -0.87; Zr -2.05 1.18 2.20; O 1.69 -0.14 2.87; Zr 2.30 1.86 -1.68; O -3.34 0.17 0.84; O -0.61 -3.11 -1.40; Zr -2.57 -1.97 1.26; Zr 3.47 -0.79 -0.21; Zr 0.78 -3.47 0.21"}, "cell 3": {"from_its_crystal_eV": 1.35, "charge_correction_in_that_eV": 0.05, "film's_bonds_changed": "none", "neighbours_Å": "O 2.05, O 2.09, O 2.10, O 2.23", "guest's_Bader_charge_e": 0.56, "cell's_moment_μB": 0, "highest_filled_level": {"over_the_film's_valence_edge_eV": 1.54, "share_on_the_guest": 0.77}, "lowest_empty_level": {"over_the_film's_valence_edge_eV": 3.55, "share_on_the_guest": 0.47}, "atoms_within_3.6_Å_of_the_guest_xyz": "O 0.01 0.66 1.93; O -1.00 1.83 -0.15; O 0.07 -0.66 -1.99; O 0.38 -2.17 0.31; Zr -1.25 -2.08 -1.28; O -2.77 -0.47 -1.10; O 1.69 2.65 -0.24; Zr 0.08 2.73 -1.65; Zr 1.72 1.92 1.97; Zr -1.74 1.93 1.97; O -2.20 -2.35 0.52; O 3.16 0.55 0.93; O -2.48 -0.14 2.47; Zr -2.91 1.57 -1.31"}}}, "+2": {"mean_from_its_crystal_eV": {"r²SCAN": 1.33, "r²SCAN+rVV10": 1.2, "PBEsol": 1.77}, "mean_from_the_free_atom_eV": {"r²SCAN": -4.08, "r²SCAN+rVV10": -4.59, "PBEsol": -4.9, "HSE06": -3.77, "DD-PBE0": -3.78}, "r²SCAN_lowest_sites": {"cell 1": {"from_its_crystal_eV": 1.64, "charge_correction_in_that_eV": 0.2, "film's_bonds_changed": {"broken": {"Zr–O": 6}, "made": {"Zr–O": 5}}, "neighbours_Å": "O 2.05, O 2.05, O 2.06, O 2.07, O 2.45", "guest's_Bader_charge_e": 0.92, "cell's_moment_μB": 1.0, "guest's_Hirshfeld_moment_μB": 0.76, "highest_filled_level": {"over_the_film's_valence_edge_eV": 0.66, "share_on_the_guest": 0.63}, "lowest_empty_level": {"over_the_film's_valence_edge_eV": 2.37, "share_on_the_guest": 0.67}, "atoms_within_3.6_Å_of_the_guest_xyz": "O -1.68 1.11 -0.40; O -1.47 -1.40 0.26; O 1.68 -0.96 0.70; O 1.09 1.73 0.32; O 1.45 -0.15 -1.97; Zr -0.74 2.23 1.40; O -1.63 0.48 2.29; Zr 2.38 0.81 1.69; Zr 1.88 -2.05 -1.27; Zr -2.89 -0.67 -1.18; O 0.60 -3.18 0.17; O 0.57 1.58 2.90; O 0.25 -2.35 -2.47; Zr -1.44 2.55 -1.79; Zr 1.08 -2.55 2.05; O -0.04 1.59 -3.10; Zr -0.02 -0.66 -3.43; O -0.74 -1.96 2.80"}, "cell 2": {"from_its_crystal_eV": 1.41, "charge_correction_in_that_eV": 0.27, "film's_bonds_changed": {"made": {"Zr–O": 1}}, "neighbours_Å": "O 2.05, O 2.06, O 2.09, O 2.15, O 2.67", "guest's_Bader_charge_e": 1.04, "cell's_moment_μB": 1.0, "guest's_Hirshfeld_moment_μB": 0.88, "highest_filled_level": {"over_the_film's_valence_edge_eV": 0.95, "share_on_the_guest": 0.64}, "lowest_empty_level": {"over_the_film's_valence_edge_eV": 2.45, "share_on_the_guest": 0.78}, "atoms_within_3.6_Å_of_the_guest_xyz": "O 0.30 0.12 -2.02; O 2.04 0.28 0.14; O -1.90 -0.59 -0.62; O 0.12 -0.01 2.14; O 0.64 -2.30 -1.20; Zr 2.20 -0.98 -1.64; O -1.23 2.56 0.95; O 0.86 2.70 -1.09; Zr 2.13 0.40 2.22; Zr -1.78 -0.10 -2.60; Zr -0.42 -1.92 2.69; O -1.28 -2.92 1.10; O 1.35 -2.53 1.82"}, "cell 3": {"from_its_crystal_eV": 0.92, "charge_correction_in_that_eV": 0.04, "film's_bonds_changed": {"broken": {"Zr–O": 11}, "made": {"Zr–O": 10}}, "neighbours_Å": "O 1.99, O 2.00, O 2.16, O 2.27, O 2.50, O 2.53", "guest's_Bader_charge_e": 1.02, "cell's_moment_μB": 1.0, "guest's_Hirshfeld_moment_μB": 0.82, "highest_filled_level": {"over_the_film's_valence_edge_eV": 0.98, "share_on_the_guest": 0.57}, "lowest_empty_level": {"over_the_film's_valence_edge_eV": 2.99, "share_on_the_guest": 0.7}, "atoms_within_3.6_Å_of_the_guest_xyz": "O 0.88 -0.06 1.78; O 1.53 -1.06 -0.74; O -0.40 -0.01 -2.12; O -1.63 0.86 1.33; O 0.32 2.39 -0.65; O -1.04 -1.98 1.19; Zr -1.48 1.79 -1.68; Zr 0.46 -1.99 -2.27; Zr -0.25 1.27 3.05; Zr 0.54 -2.00 2.65; Zr -2.66 -0.79 2.08; O -3.19 0.60 -1.27; O 2.28 1.21 -2.51"}}}, "+3": {"mean_from_its_crystal_eV": {"r²SCAN": 1.46, "r²SCAN+rVV10": 1.33, "PBEsol": 1.72}, "mean_from_the_free_atom_eV": {"r²SCAN": -3.95, "r²SCAN+rVV10": -4.46, "PBEsol": -4.96, "HSE06": -3.74, "DD-PBE0": -3.74}, "r²SCAN_lowest_sites": {"cell 1": {"from_its_crystal_eV": 2.07, "charge_correction_in_that_eV": 0.59, "film's_bonds_changed": {"broken": {"Zr–O": 6}, "made": {"Zr–O": 4}}, "neighbours_Å": "O 1.97, O 2.04, O 2.05, O 2.09, O 2.13, O 2.14", "guest's_Bader_charge_e": 1.31, "cell's_moment_μB": 0, "highest_filled_level": {"over_the_film's_valence_edge_eV": 0.3, "share_on_the_guest": 0.62}, "lowest_empty_level": {"over_the_film's_valence_edge_eV": 2.73, "share_on_the_guest": 0.53}}, "cell 2": {"from_its_crystal_eV": 1.27, "charge_correction_in_that_eV": 0.49, "film's_bonds_changed": {"broken": {"Zr–O": 4}, "made": {"Zr–O": 6}}, "neighbours_Å": "O 1.95, O 2.03, O 2.09, O 2.10, O 2.13, O 2.23", "guest's_Bader_charge_e": 1.4, "cell's_moment_μB": 0, "highest_filled_level": {"over_the_film's_valence_edge_eV": 0.69, "share_on_the_guest": 0.59}, "lowest_empty_level": {"over_the_film's_valence_edge_eV": 2.83, "share_on_the_guest": 0.53}, "atoms_within_3.6_Å_of_the_guest_xyz": "O -1.29 -0.25 -1.43; O -1.47 1.22 0.68; O 0.55 1.72 -1.05; O -0.61 -1.75 0.99; O 1.06 0.94 1.60; O 1.41 -1.58 -0.73; Zr -2.14 1.78 -1.37; Zr 1.36 2.79 0.45; Zr -0.77 1.43 2.72; Zr 0.53 -3.30 0.25"}, "cell 3": {"charge_correction_in_that_eV": 0.19, "film's_bonds_changed": {"broken": {"Zr–O": 13}, "made": {"Zr–O": 10}}, "neighbours_Å": "O 1.98, O 2.00, O 2.08, O 2.10, O 2.15, O 2.16", "guest's_Bader_charge_e": 1.34, "cell's_moment_μB": 0, "highest_filled_level": {"over_the_film's_valence_edge_eV": 0.46, "share_on_the_guest": 0.59}, "lowest_empty_level": {"over_the_film's_valence_edge_eV": 2.74, "share_on_the_guest": 0.53}, "atoms_within_3.6_Å_of_the_guest_xyz": "O 0.96 -0.01 1.73; O 1.51 -1.04 -0.80; O -0.59 -0.19 -1.99; O -0.83 -1.73 0.86; O -1.54 0.86 1.23; O 0.45 1.99 -0.71; Zr -1.44 1.72 -1.74; Zr 0.49 -1.98 -2.37; Zr -0.19 1.34 2.93; Zr 0.66 -1.97 2.58; Zr -2.62 -0.80 2.00; O -3.19 0.60 -1.30"}}}}, "run_times": ["the guest's starting places, by geometry alone, 3 runs: 6 s each on 4 vCPUs (AMD EPYC).", "relaxations with a learned potential, and not DFT, 30 runs (109 atoms): 5 to 22 s each on one shared H100.", "relaxations at each charge, in r²SCAN at the searches' cutoff, in our DFT code, 3 runs (109 atoms): 215 to 343 s each on one H100.", "relaxations at each charge, in r²SCAN at the searches' cutoff, in our DFT code, 15 runs (109 atoms): 596 to 2,470 s each on 4 vCPUs (AMD EPYC 9755).", "relaxations of the film with the guest taken out, in r²SCAN at the searches' cutoff, in our DFT code, 7 runs (108 atoms): 168 to 475 s each on 4 vCPUs (AMD EPYC 9755).", "single points in r²SCAN, with the search for lower states, in our DFT code, 6 runs (108 atoms): 83 to 222 s each on 8 vCPUs (AMD EPYC 9755).", "single points in r²SCAN, then r²SCAN+rVV10, then PBEsol, with the search for lower states, in our DFT code, 18 runs (108 to 109 atoms): 92 to 566 s each on 8 vCPUs (AMD EPYC, AMD EPYC 9755, Intel Xeon).", "single points in HSE06, then DD-PBE0, with the search for lower states, in our DFT code, 3 runs (108 atoms): 14 to 18 s each on one H200.", "single points in HSE06, then DD-PBE0, with the search for lower states, in our DFT code, 15 runs (109 atoms): 25 to 54 s each on one H100.", "the free atom in r²SCAN, in our DFT code (1 atoms): 34 s on 8 vCPUs (AMD EPYC).", "the free atom in r²SCAN+rVV10, in our DFT code (1 atoms): 91 s on 8 vCPUs (Intel Xeon).", "the free atom in PBEsol, in our DFT code (1 atoms): 21 s on 8 vCPUs (AMD EPYC).", "the free atom in HSE06, in our DFT code (1 atoms): 59 s on 8 vCPUs (Intel Xeon).", "the free atom in DD-PBE0, in our DFT code (1 atoms): 42 s on 8 vCPUs (AMD EPYC).", "the guest's own crystal, relaxed in r²SCAN, in our DFT code (1 atoms): 12 s on 8 vCPUs (AMD EPYC).", "the guest's own crystal, relaxed in r²SCAN+rVV10, in our DFT code (1 atoms): 25 s on 8 vCPUs (Intel Xeon).", "the guest's own crystal, relaxed in PBEsol, in our DFT code (1 atoms): 13 s on 8 vCPUs (AMD EPYC)."]}